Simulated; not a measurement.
{"formula": "CrSb2", "space_group": "Pnnm", "property": "each d shell's own U and V, and the gap and moments with them", "method": {"name": "linear response for U and V in r²SCAN, starting from the crystal as relaxed in r²SCAN", "program": "dft", "settings": {"element": "Cr"}, "run_in": "r²SCAN+U+V", "in_general": "U, the repulsion within a d shell, and V, that with the ligands' p shells, come from their occupations' response to shifted levels, self-consistently in r²SCAN, on the ground state's structure and magnetic order. A U belongs to its functional and orbitals, here the 2+ ions'. Gaps missed measured ones by 0.4 eV on average in chlorides, bromides and chalcogenides, and 1 in oxides. MnF₂'s is over 3 eV too narrow. The DFT code calculates the states, their responses and each U and V. Our own scripts take means, gaps and orbitals' shares from its outputs, and the middle of any V that it gives only as a range."}, "caution": "Some of these results are doubtful; see the notes after them.", "structure": {"cell": {"a": 6.085, "b": 6.952, "c": 3.323}, "sites": [["Cr", "2a", 0, 0, 0], ["Sb", "4g", 0.1767, 0.3648, 0]], "relaxed_in": "r²SCAN", "starting_structure": "a measured one from the Crystallography Open Database"}, "values": {"mean_U_by_linear_response_in_r²SCAN_in_eV": null, "mean_V_to_the_ligands_by_linear_response_in_r²SCAN_in_eV": null, "band_gap_by_r²SCAN+U+V_in_eV": null, "band_gap_by_r²SCAN+U_with_its_own_U_and_no_V_in_eV": null, "largest_moment_of_an_atom_by_r²SCAN+U+V_in_μB": null}, "notes_on_the_results": {"notes": ["Linear response in the DFT code, in r²SCAN, gives this crystal no U. With a first guess of U, 6.3 eV on Cr, the lowest state that was found in this cell has moments, and a gap of under 0.3 eV or none. In our tests the response of a magnetic metal seldom gave a sound U."], "on_the_method": {"caveats": ["In our tests the response of a magnetic metal seldom gave a sound U."]}}, "run_times": {"this_calculation": ["r²SCAN+U+V ground-state search (12 atoms, 32 k-points, spin-polarised): 29 s on 60 vCPUs (AMD EPYC)."]}}